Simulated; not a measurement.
{"formula": "Rb3Tl2US6", "space_group": "C2/m", "property": "Bader charges", "method": {"name": "r²SCAN+rVV10, with Bader's analysis of the density", "program": "our DFT code", "known_error": "In our tests on over 100 crystals, our DFT code's and VASP's mean charges of an element differed by 0.01 e in the median, and by about 0.3 e at most, in perchlorates, where our DFT code's match a calculation with all the electrons."}, "notes": ["A Bader charge is not an oxidation state: in a salt it's usually smaller, and in an alloy it also counts how the atoms share the space.", "Our own script averages the atoms' charges, and gives any maximum of the density on a bond between two like atoms of a non-metal or metalloid to those atoms.", "Electrons between the atoms, as in an electride, count as an atom's unless the density has a maximum there.", "The values leave out spin–orbit coupling.", "The remaining notes are on the crystal's structure and ground state.", "A partly filled 5f shell has several states in r²SCAN, and a calculation can end in one that is up to 0.1 eV per atom above the lowest, with another gap and another ranking of the magnetic orders.", "The ground state's moments on uranium are the spins alone, without the orbital moments that spin–orbit coupling brings. The real moments on uranium, and their order, may be quite different, or they may vanish.", "r²SCAN puts the filled 5f levels of uranium too high and the empty ones too low, which can close a gap, and then makes its magnetic order unreliable."], "caution": "The crystal's structure or ground state is in some doubt; see the notes after the results.", "structure": {"cell": {"a": 7.384, "b": 12.66, "c": 7.751, "beta": 107.84}, "sites": [["Rb", "2a", 0, 0, 0], ["Rb", "4g", 0, 0.3169, 0], ["Tl", "4h", 0, 0.1634, 0.5], ["U", "2d", 0, 0.5, 0.5], ["S", "4i", 0.2825, 0, 0.7061], ["S", "8j", 0.2107, 0.3542, 0.6964]], "relaxed_in": "r²SCAN+rVV10", "starting_structure": "a calculated one from the Alexandria database"}, "values": {"mean_charges_e": {"Rb": 0.8, "Tl": 0.69, "U": 2.19, "S": -1.0}, "mean_basin_volumes_Å3": {"Rb": 27.9, "Tl": 27.3, "U": 17.9, "S": 31.4}}, "ground_state": {"method": "r²SCAN+rVV10", "program": "our DFT code", "energy_above_hull_meV_per_atom": 60, "magnetic_order": "ferromagnetic", "kind_of_order_is_decided_in_this_method": false}, "notes_on_the_results": {"notes": ["The remaining notes are on the crystal's structure and ground state.", "The magnetic order is undecided, since the lowest states are too close to rank with confidence. DFT often gives a metal weak moments that the real one lacks, so this one's may not be real.", "Spin–orbit coupling takes the ground state's density of states at the Fermi level from 0.24 to 0.31 per eV per atom."]}, "run_times": {"this_property": ["Our DFT code, r²SCAN+rVV10 single point with Bader charges (12 atoms, 294 k-points, spin-polarised): 76 s on 16 vCPUs (Intel Xeon)."]}}